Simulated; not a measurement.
{"formula": "Sc5Ge3", "space_group": "P6_3/mcm", "property": "relaxed structure and ground state", "method": {"name": "SCAN", "program": "VASP 6.6.1", "in_general": "The crystal is relaxed with density functional theory in VASP, a plane-wave PAW code, using SCAN, a meta-GGA functional, with spin. DFT starts from a learned potential's guess (PET-MAD or PET-OMat) where that lies near the starting structure, and from the starting structure too where the guess goes far. A few collinear magnetic orders are tried wherever a moment survives, and the relaxation keeps the starting symmetry unless such an order lowers it. All this is at 0 K, for perfectly ordered crystals, without zero-point energy, spin–orbit coupling, a Hubbard U or long-range dispersion forces. VASP gives the energies, forces and stresses, and our own optimiser moves the atoms and the cell, with the stress corrected for the finite cutoff."}, "structure": {"cell": {"a": 7.914, "c": 5.87}, "sites": [["Sc", "4d", "1/3", "2/3", 0], ["Sc", "6g", 0.2409, 0, 0.25], ["Ge", "6g", 0.6062, 0, 0.25]], "relaxed_in": "SCAN", "starting_structure": "a calculated one from the Materials Project", "before_relaxation": {"space_group": "P6_3/mcm", "cell": {"a": 7.943, "c": 5.912}, "sites": [["Sc", "4d", "1/3", "2/3", 0], ["Sc", "6g", 0.2408, 0, 0.25], ["Ge", "6g", 0.6067, 0, 0.25]]}}, "values": {"volume_Å3_per_atom": 19.9, "density_g_per_cm3": 4.62, "formation_energy_eV_per_atom": -0.91, "band_gap_eV": 0.0, "magnetic_order": "none"}, "notes_on_the_results": {"notes": ["Relaxed Sc₅Ge₃: space group P6_3/mcm, 16 atoms in the primitive cell, 19.90 Å³ per atom, 4.62 g/cm³", "Neighbours: Sc1 has 6 Ge at 2.84 Å and 8 Sc (2 at 2.94 and 6 at 3.40 Å). Sc2 has 5 Ge (2 at 2.72, 1 at 2.89 and 2 at 3.17 Å) and 10 Sc (2 at 3.30, 4 at 3.40 and 4 at 3.50 Å). Ge has 9 Sc at 2.72 to 3.17 Å. The shortest Ge–Ge distance is 3.38 Å.", "Formation energy: −0.910 eV per atom, from hcp Sc (space group P6_3/mmc, ferromagnetic in SCAN, unlike the real metal) and Ge (space group Fd-3m).", "Magnetism: no moments. No lower state came from starting with parallel spins.", "Band gap (SCAN): none, so it is a metal. The density of states at the Fermi level, averaged over about 0.1 eV, is 0.55 per eV per atom."]}, "run_times": {"this_calculation": ["VASP, SCAN single point, 3 runs (16 atoms, light settings): from 9.6 min (96 k-points) to 26 min (96 k-points, spin-polarised) on 4 vCPUs, summing to 49 min.", "VASP, SCAN single point (16 atoms, 175 k-points): 5.7 min on 16 vCPUs (AMD EPYC).", "The learned potential PET-OMat, finite-difference Hessian to precondition DFT's relaxation (16 atoms): 10 s on 4 vCPUs (AMD EPYC).", "VASP, SCAN relaxation (16 atoms, 80 k-points, 3 steps): 11 min on 16 vCPUs (AMD EPYC).", "VASP, SCAN single point with band energies (16 atoms, 175 k-points, bands at 64 k-points): 18 min on 16 vCPUs (AMD EPYC).", "Together these used 12 vCPU-hours."]}}